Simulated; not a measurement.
{"series": "Loss of Cl from MF4Cl as a radical, in the gas", "what_changes": "the central atom, M", "about": "These values are gathered from the members' own records, and the series may have further members that aren't given here. A pair of members is compared in the methods that have both. The methods disagree on it if two put it in opposite orders, each by more than any stated margin, and it's otherwise too close to tell if one is within that margin. Signs are counted likewise. A percentage is null where the mean size is within the margin. Agreement between methods doesn't show that they're right.", "quantities": [{"quantity": "the reaction's enthalpy at 298 K, in kJ/mol", "methods_and_checks": ["Single points, in Gaussian bases, on PBE0-D3(BJ) structures, with shared vibrational and spin–orbit terms. CCSD(T) is in a triple-zeta basis, with MP2's correction to quadruple zeta. A member may never have been made. The check that follows covers only the members that are marked as within it. On 30 measured transition metals' bond enthalpies (nearly all to F, Cl or methyl, and none of them to Zr or Hf), ωB97M-V is off by a mean of 18 kJ/mol (4.8%), and passes the marks that were set beforehand."], "members": [{"member": "NbF4Cl", "ωB97M-V": 346.4, "PBE0-D3(BJ)": 351.9, "r²SCAN-D4": 377.7, "ωB97M(2)": 354.0, "CCSD(T)": 346.3}, {"member": "TaF4Cl", "note": "It's within the check.", "ωB97M-V": 410.3, "PBE0-D3(BJ)": 411.1, "r²SCAN-D4": 424.0, "ωB97M(2)": 414.5, "CCSD(T)": 411.9}, {"member": "MoF4Cl", "note": "It's within the check.", "ωB97M-V": 254.3, "PBE0-D3(BJ)": 262.3, "r²SCAN-D4": 296.5, "ωB97M(2)": 265.6, "CCSD(T)": 253.4}], "agreement": {"margin": 4.0, "all methods": {"on_each_member's_sign": {"agree": 3, "disagree": 0}, "on_each_pair's_order": {"agree": 3, "disagree": 0}}, "PBE0-D3(BJ) against ωB97M-V": {"on_each_member's_sign": {"agree": 3, "disagree": 0}, "on_each_pair's_order": {"agree": 3, "disagree": 0}, "mean_difference": 4.77, "mean_absolute_difference_as_percent_of_the_mean_size": 1.4, "mean_absolute_difference_in_changes_between_members_as_percent_of_their_mean_size": 4.6}, "r²SCAN-D4 against ωB97M-V": {"on_each_member's_sign": {"agree": 3, "disagree": 0}, "on_each_pair's_order": {"agree": 3, "disagree": 0}, "mean_difference": 29.1, "mean_absolute_difference_as_percent_of_the_mean_size": 8.6, "mean_absolute_difference_in_changes_between_members_as_percent_of_their_mean_size": 18.3}, "ωB97M(2) against ωB97M-V": {"on_each_member's_sign": {"agree": 3, "disagree": 0}, "on_each_pair's_order": {"agree": 3, "disagree": 0}, "mean_difference": 7.7, "mean_absolute_difference_as_percent_of_the_mean_size": 2.3, "mean_absolute_difference_in_changes_between_members_as_percent_of_their_mean_size": 4.6}, "CCSD(T) against ωB97M-V": {"on_each_member's_sign": {"agree": 3, "disagree": 0}, "on_each_pair's_order": {"agree": 3, "disagree": 0}, "mean_difference": 0.2, "mean_absolute_difference_as_percent_of_the_mean_size": 0.3, "mean_absolute_difference_in_changes_between_members_as_percent_of_their_mean_size": 1.6}}}, {"quantity": "the length of the bond that breaks, in Å", "methods_and_checks": ["Relaxed in PBE0-D3(BJ), in the DFT code. On 33 measured gas-phase bond lengths, PBE0-D3(BJ) is off by a mean of 0.009 Å (0.5%), and passes the marks that were set beforehand."], "members": [{"member": "NbF4Cl", "PBE0-D3(BJ)": 2.256}, {"member": "TaF4Cl", "PBE0-D3(BJ)": 2.261}, {"member": "MoF4Cl", "PBE0-D3(BJ)": 2.213}]}]}